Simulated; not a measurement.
{"formula": "ZnSnAs2", "space_group": "P-4m2", "property": "dielectric response", "method": {"name": "r²SCAN perturbation theory for the field, and r²SCAN+rVV10 finite displacements for the vibrations, at 0 K", "program": "dft", "known_error": "In our tests against measurements, in r²SCAN, electronic permittivities were typically 5% off (81 crystals)."}, "notes": ["The remaining notes are on the crystal's structure and ground state.", "The ground state's two gaps alone don't show whether spin–orbit coupling has inverted the bands."], "caution": "Some of these results are doubtful; see the notes after them.", "values": {"static_permittivity": null, "electronic_permittivity": null, "ionic_permittivity": null, "refractive_index": null, "principal_refractive_indices": null, "birefringence": null, "reflectance_below_the_gap": null, "electronic_polarisability_Å3_per_formula_unit": null, "static_permittivity_tensor": null, "electronic_permittivity_tensor": null, "born_charges_e": null, "infrared_active_frequencies_cm-1": null, "permittivity_that_each_adds": null, "other_optical_frequencies_cm-1": null, "highest_polar_longitudinal_frequency_cm-1": null}, "structure": {"cell": {"a": 4.143, "c": 5.81}, "sites": [["Zn", "1a", 0, 0, 0], ["Sn", "1c", 0.5, 0.5, 0.5], ["As", "2g", 0, 0.5, 0.2244]], "relaxed_in": "r²SCAN+rVV10", "starting_structure": "a calculated one from the Materials Project"}, "ground_state": {"method": "r²SCAN+rVV10", "program": "dft", "energy_above_hull_meV_per_atom": 0, "magnetic_order": "none"}, "notes_on_the_results": {"notes": ["The numbers that follow are only as calculated, and are too unsure to count as results. In r²SCAN+rVV10 the least direct gap is only 0.15 eV, under our limit of 0.3 eV, below which the response to a field may not be converged.", "Electronic permittivity ε∞, with the ions held: 15.16 in the plane of a and b and 14.02 along c, with a mean of 14.78. Well below the gap and above the vibrations, the mean gives a refractive index of 3.844, and the birefringence is 0.149, with the lower index for a field along c. The least direct gap is only 0.15 eV in r²SCAN, whose gaps are usually too narrow, so the electronic permittivity and the figures that follow from it may be too large. In our tests r²SCAN's ε∞ was 7% above measurement in GaAs, but 29% in Cu₂O, whose band edge has d states.", "Born charges in e, as means over directions: Zn +1.77, Sn +2.45, As −2.11 (principal values −2.31, −2.12 and −1.90).", "Static permittivity, with the ions free and the cell held: 17.2 in the plane of a and b and 16.1 along c, with a mean of 16.8. Of the 2.03 that the ions add to the mean permittivity, 0.79 comes from the vibration at 238 cm⁻¹ (kinetic energy 51% As and 47% Zn), 0.55 from that at 237 cm⁻¹ (51% As and 47% Sn) and 0.54 from that at 223 cm⁻¹ (65% As and 34% Sn). The lowest vibration that adds 0.1 or more is at 184 cm⁻¹ (78% Zn and 17% Sn), and adds 0.15. The polar vibrations' mean frequency, weighted by what each adds and taken over inverse squares, is 228 cm⁻¹.", "Optical vibrations at Γ, without the longitudinal shift, in cm⁻¹: 61* (×2), 184*, 206, 223* (×2), 237*, 238* (×2). Those marked * are infrared-active. The lowest optical vibration's kinetic energy is 39% As, 33% Zn and 29% Sn, and the highest one's 51% As and 47% Zn. With the field that a long polar wave brings, the highest frequency in any direction is 251 cm⁻¹, and that vibration's kinetic energy is 53% As and 42% Sn.", "Spin–orbit coupling more than halves the gap in r²SCAN+rVV10, so these values, which leave it out, may be far off.", "The remaining notes are on the crystal's structure and ground state.", "In r²SCAN+rVV10, a gap as narrow as this crystal's is often half the real one, or less."]}, "run_times": {"this_property": ["r²SCAN+rVV10 finite-difference Γ-point phonons with their ground state (4 atoms, 392 k-points): 30 s on 16 vCPUs (AMD EPYC).", "r²SCAN DFPT permittivity and Born charges with their ground state (4 atoms, 392 k-points, 4,400-point k-mesh for the density and further k-points of its own for the field's response): 63 s on 4 vCPUs (AMD EPYC).", "Together these used 12 vCPU-minutes."]}}